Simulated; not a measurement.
{"formula": "MgWO4", "space_group": "P2/c", "property": "surface energy and band edges", "of": {"face": "(1 1 -1)", "termination": "O, with O at 0.11 Å and MgWO2 at 0.89 Å beneath it as cut"}, "method": {"name": "r²SCAN on a slab, with HSE06 for the band edges that are marked so", "program": "dft", "known_error": "In our tests on ten faces, ionisation energies were on average 0.4 eV off in HSE06 and 0.8 in r²SCAN, and up to 1.1 and 1.7 too low (MgO), and seven faces' affinities 0.3 and 0.4 eV off on average, and up to 0.9 and 1.2; the surface energy is untested."}, "notes": ["The cut breaks 4.9 Mg–O (2.05 Å) and 4.9 W–O (1.99 Å) bonds per nm², for the two new faces together.", "The slab is bare and stoichiometric. A learned potential (PET-OMat) chose its cut and starting positions, from which r²SCAN relaxed it, with its middle held. A reconstruction may have been missed.", "The values leave out spin–orbit coupling.", "The remaining notes are on the crystal's structure and ground state.", "A crystal with this formula and space group has been made, but this one began from another, predicted structure, and needn't have the same arrangement of atoms.", "In a wide-gap oxide of Ti, V, Nb, Ta, Mo or W, the gap in r²SCAN is typically 0 to 15% below the measured edge of absorption, by our tests."], "caution": "Some of these results are doubtful; see the notes after them.", "values": {"surface_energy_J_per_m2": 0.53, "ionisation_energy_eV": 8.14, "electron_affinity_eV": 4.76, "ionisation_energy_hse06_eV": 8.89, "electron_affinity_hse06_eV": 4.48, "gap_at_face_eV": 3.38, "tensile_surface_stress_averaged_over_directions_N_per_m": 0.8, "outer_atoms_move_out_from_slab_middle_A": {"O": 0.44}}, "structure": {"cell": {"a": 5.428, "b": 5.452, "c": 5.526, "beta": 116.69}, "sites": [["Mg", "2e", 0, 0.1315, 0.25], ["W", "2f", 0.5, 0.6497, 0.25], ["O", "4g", 0.222, 0.1359, 0.6739], ["O", "4g", 0.3104, 0.3854, 0.349]], "relaxed_in": "r²SCAN", "starting_structure": "a calculated one from the Alexandria database", "slab": {"atoms": 60, "thickness_A": 17.7, "surface_cell": {"a": 5.75, "b": 7.69, "gamma": 68.8}}}, "ground_state": {"method": "r²SCAN", "program": "dft", "energy_above_hull_meV_per_atom": 51, "magnetic_order": "none"}, "notes_on_the_results": {"notes": ["The surface stress isn't converged with thickness: a thinner slab gives 1.4 N/m.", "The remaining notes are on the crystal's structure and ground state.", "The crystal lies 51 meV per atom above another structure of this formula, a measured one (COD 9013903) in space group P2/c too but 10% smaller in volume."]}, "run_times": {"this_property": ["The learned potential PET-OMat, first guess at the structure, which DFT may not use (12 atoms): 8 s on 4 vCPUs (Intel Xeon).", "The learned potential PET-OMat, screening and relaxations of candidate slabs, 3 runs (at most 128 atoms): from 2.8 min (1 face) to 10 min (14 faces) on 16 vCPUs (AMD EPYC), summing to 16 min.", "r²SCAN relaxation in a fixed cell, 8 runs (cell with vacuum): from 22 s (36 atoms, 9 k-points, 9 steps) to 71 s (108 atoms, 6 k-points, 7 steps) on 16 vCPUs (AMD EPYC), summing to 5.9 min.", "r²SCAN single point, 11 runs (cell with vacuum): from 15 s (36 atoms, 12 k-points) to 62 s (108 atoms, 9 k-points) on 16 vCPUs (AMD EPYC), summing to 5.5 min.", "r²SCAN single point, 4 runs: from 10 s (12 atoms, 84 k-points) to 24 s (36 atoms, 6 k-points, cell with vacuum) on 4 vCPUs (AMD EPYC), summing to 69 s.", "r²SCAN single point with band energies, 4 runs (cell with vacuum): from 46 s (60 atoms, 12 k-points, bands at 29 k-points) to 2.0 min (120 atoms, 8 k-points, bands at 22 k-points) on 16 vCPUs (AMD EPYC), summing to 6.3 min.", "r²SCAN single point with band energies, 2 runs (12 atoms, bands at 1 k-point): 6 s (32 k-points) and 8 s (48 k-points) on 4 vCPUs (AMD EPYC).", "HSE06 single point with band energies (12 atoms, 32 k-points, bands at 4 k-points): 10 s on 16 vCPUs (AMD EPYC).", "HSE06 single point, 4 runs (cell with vacuum): from 47 s (36 atoms, 6 k-points) to 2.6 min (72 atoms, 6 k-points) on 16 vCPUs (AMD EPYC), summing to 6.9 min.", "Together these used 11 vCPU-hours.", "These runs were for 4 cuts of its faces together."]}}